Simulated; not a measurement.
{"material": "amorphous SiO₂/largely crystalline HfO₂ with an oxide layer of 75% Pa and 25% Eu", "family": "dipole layers between amorphous silica and largely crystalline hafnia", "design": {"dopant": "Pa", "codopant": "Eu", "share": 25}, "added_cations_1e14_per_cm2": {"Eu": 1.81, "Pa": 5.44}, "method": "Learned potentials made this structure. NEP89 quenched the two films, and PET-MAD relaxed them, and then, with every mass set to 25 u, melted the middle of the stack at 5000 K, held it at 3200 K for 4.5 ps, cooled it to 1400 K in 9 ps and then to 100 K, and relaxed it. r²SCAN in VASP at 420 eV (PAW, Γ point, dipole correction) then relaxed it for up to 12 steps, towards 0.12 eV/Å. Atoms tagged 0 stayed where the potentials put them, and those tagged 2 moved as one body. A threshold shift is the vacuum step of a blank, which is the same stack with a layer of HfO₂, less this stack's. The learned potential is poor for open 4f shells, so it melted Y in place of Eu, and only the DFT relaxation tells the two apart. There Eu is trivalent, with its 4f electrons held in the core, so their levels are left out of the gap. Our DFT code has no PAW file of Eu, Gd or Yb with 4f in the core, so VASP calculated these cells. The undoped ones are our DFT code's.", "check_against_measurements": "This method missed its check: for six elements, differences between mean shifts were 0.32 V off, where 0.25 was allowed and predicting no change gives 0.44. That supports a large change's direction, and not its size. The other quantities are unchecked. No measured shift was compared for Eu. No measured shift was compared for Pa.", "limits": "There is no silicon channel, gate metal or fixed charge, and the layer was put at the interface by hand. The potentials have no explicit long-range electrostatics. PET-MAD's energies favour large dipoles more than r²SCAN's do, so it probably exaggerates differences between layers. The slab's free faces can set its gap. The melt's height is fixed by an assumed volume for each oxide, which the added thickness mostly repeats.", "note": "This is one small glass. Its step scatters from glass to glass by 0.6 to 1.2 V, depending on the layer, so only the mean of many is a prediction. A state's shares are of its weight inside VASP's PAW spheres, and another division would give other shares.", "zero_of_the_shifts": "The blank only adds HfO₂ to HfO₂, which should shift nothing, yet its vacuum step lies 0.26 ± 0.05 V from that of the stack with no layer, for an unknown cause. So the zero of these shifts is unsure by about that much, and those from the blank were mostly more negative than the measured ones.", "threshold_shift_of_all_cells_V": {"mean": -0.34, "standard_error": 0.055, "cells": 128, "mean_from_the_stack_with_no_layer": -0.075}, "r2SCAN": {"vacuum_step_hafnia_less_silica_eV": -2.067, "slab_gap_eV": 2.684, "highest_filled_state_shares": {"Si": 0.01, "O": 0.92, "Hf": 0.01, "Pa": 0.06, "Eu": 0.0}, "lowest_empty_state_shares": {"Si": 0.0, "O": 0.04, "Hf": 0.02, "Pa": 0.94, "Eu": 0.0}, "threshold_shift_V": 0.155, "largest_force_left_eV_per_angstrom": 0.262, "dopants": {"Eu": {"effective_coordination_number": 6.12, "oxygen_bond_angstrom": 2.348, "share_of_its_oxygens_on_Si": 0.14, "share_of_its_oxygens_on_Hf": 0.64}, "Pa": {"effective_coordination_number": 5.58, "oxygen_bond_angstrom": 2.185, "share_of_its_oxygens_on_Si": 0.16, "share_of_its_oxygens_on_Hf": 0.65}}, "Si_O_Si_bridges": 43, "oxygens_on_one_Si": 10, "O_O_bonds": 0}, "structure_from_the_learned_potentials": {"cell_angstrom": [10.5, 10.5, 30.0], "elements": "Si Si O O O O Si Si O Si Si Si O O Si O O O O O Si Si Si O Si Si O O Si Si O Si O O O O O Si Si O O O O O O O O O O O Si O Si O O O Si O O O Si O O O O O O O O Si Si O O O O O O O O Hf Hf O Hf Hf O O Hf O O Hf Hf O O O Hf O O O O O O O Hf O O Hf Hf Hf Hf O O Hf Hf O O O Hf Hf O O O O O O Hf O O Hf Hf O O O O Hf O O Hf O O O Hf O Hf O Pa O O Eu Pa O O O O O Pa O Pa Pa O O Eu O O O O O O O Pa O", "tags": "01010001011101111101010101100000111011110001101110110101101000011001101012222211222222211221121212121111111222211221222111212212121221111122111111111111111111111111111111", "positions_angstrom": [[0.085, 1.847, 6.447], [1.078, 8.173, 9.485], [5.733, 1.923, 9.11], [9.106, 2.034, 12.223], [9.48, 2.924, 5.816], [9.494, 8.159, 6.387], [8.336, 3.964, 6.443], [1.03, 9.416, 12.245], [6.788, 7.422, 6.158], [2.929, 2.911, 11.534], [6.929, 2.07, 10.247], [3.651, 0.046, 12.784], [6.843, 3.628, 5.868], [3.889, 6.903, 12.056], [4.751, 8.121, 11.397], [3.508, 1.565, 12.245], [0.119, 4.149, 18.96], [5.316, 7.314, 15.373], [8.656, 5.58, 6.339], [1.797, 8.766, 16.206], [0.212, 9.227, 6.738], [0.227, 1.914, 12.415], [4.4, 2.756, 8.715], [9.148, 4.627, 12.507], [8.275, 7.118, 6.819], [8.768, 7.243, 9.903], [1.563, 9.011, 10.76], [4.267, 8.167, 5.376], [3.259, 9.254, 6.126], [3.869, 7.798, 8.494], [1.657, 8.867, 6.015], [5.261, 3.991, 6.129], [7.653, 1.717, 14.381], [8.185, 5.918, 10.57], [3.313, 5.937, 14.439], [4.216, 2.88, 5.504], [6.17, 8.182, 12.137], [7.842, 1.185, 12.868], [4.456, 5.949, 15.615], [3.563, 3.138, 10.044], [1.594, 2.156, 5.898], [10.28, 0.24, 6.251], [2.362, 7.375, 8.922], [4.821, 7.893, 9.795], [0.327, 0.343, 12.082], [8.092, 7.309, 8.439], [8.316, 1.585, 9.513], [1.312, 2.708, 11.458], [7.166, 3.615, 10.738], [3.715, 9.208, 7.697], [8.556, 4.417, 11.019], [8.408, 8.46, 10.907], [5.203, 6.975, 6.055], [5.364, 4.636, 15.595], [8.313, 3.641, 8.024], [4.562, 10.46, 14.11], [7.722, 8.575, 12.392], [0.012, 2.103, 8.049], [10.386, 7.126, 9.805], [4.516, 6.73, 7.495], [3.172, 1.799, 6.175], [5.078, 5.465, 5.43], [3.427, 1.845, 7.786], [3.431, 4.213, 12.377], [9.74, 3.759, 10.096], [3.462, 0.288, 5.619], [4.916, 3.97, 7.742], [4.177, 9.62, 11.577], [6.693, 1.299, 11.664], [9.313, 2.744, 8.917], [3.058, 5.732, 12.828], [0.502, 9.185, 8.357], [8.11, 0.782, 18.874], [4.279, 4.269, 22.811], [1.803, 2.514, 24.569], [4.612, 6.019, 24.623], [9.862, 2.512, 24.624], [1.803, 6.016, 24.57], [5.312, 0.767, 18.943], [5.034, 9.26, 15.578], [3.169, 9.516, 23.096], [7.052, 9.517, 24.568], [5.757, 7.765, 24.198], [0.505, 4.261, 24.199], [4.279, 0.767, 22.812], [1.752, 7.766, 22.61], [0.504, 7.762, 24.197], [5.603, 6.006, 20.643], [8.329, 5.416, 15.119], [0.508, 0.762, 24.199], [8.42, 9.515, 23.096], [9.16, 9.285, 17.138], [0.341, 2.441, 20.717], [9.532, 0.763, 22.811], [0.509, 2.996, 15.739], [7.002, 7.762, 22.61], [5.586, 2.551, 20.655], [1.803, 9.514, 24.569], [0.176, 7.879, 18.922], [7.053, 6.018, 24.57], [9.87, 6.102, 17.236], [2.904, 9.518, 20.926], [6.662, 4.249, 20.5], [8.153, 2.471, 20.923], [8.068, 7.884, 19.113], [1.492, 7.787, 20.502], [1.497, 4.232, 20.504], [3.168, 6.018, 23.096], [5.754, 0.765, 24.198], [4.611, 9.515, 24.623], [7.05, 2.514, 24.568], [4.156, 9.476, 19.22], [9.39, 9.512, 19.227], [9.862, 6.013, 24.621], [1.752, 4.265, 22.613], [2.813, 4.281, 18.946], [8.418, 2.512, 23.097], [8.419, 6.013, 23.096], [4.609, 2.518, 24.624], [8.132, 9.612, 20.941], [2.893, 2.491, 20.867], [5.311, 7.804, 18.906], [9.529, 4.261, 22.812], [8.103, 5.951, 20.97], [3.169, 2.517, 23.096], [7.002, 0.764, 22.612], [2.119, 2.24, 16.718], [5.754, 4.266, 24.2], [9.412, 2.478, 19.211], [6.999, 4.267, 22.613], [7.267, 6.175, 17.324], [1.752, 0.767, 22.611], [9.53, 7.764, 22.809], [6.649, 7.81, 20.519], [6.898, 9.519, 15.935], [2.929, 6.017, 20.887], [6.771, 0.784, 20.477], [7.982, 4.06, 18.942], [4.28, 7.767, 22.809], [9.862, 9.513, 24.623], [1.465, 0.74, 20.525], [2.743, 0.657, 18.926], [4.116, 6.099, 19.141], [5.602, 9.554, 20.725], [1.671, 0.117, 16.795], [0.413, 6.011, 20.723], [8.165, 7.527, 13.56], [8.22, 0.771, 16.328], [4.136, 2.541, 18.885], [0.174, 0.717, 18.757], [2.787, 7.787, 18.946], [2.268, 9.803, 13.255], [9.292, 2.848, 16.912], [0.13, 8.219, 12.759], [9.293, 5.981, 19.139], [0.75, 4.927, 15.31], [10.103, 6.225, 13.517], [8.26, 7.547, 16.097], [6.525, 2.358, 16.971], [10.247, 7.502, 15.254], [1.395, 6.654, 16.583], [1.485, 5.88, 12.576], [0.615, 2.419, 13.893], [10.494, 0.82, 15.86], [3.621, 6.07, 17.018], [5.334, 4.328, 18.765], [4.004, 9.847, 17.129], [0.343, 9.552, 20.755], [7.293, 4.084, 16.38], [8.01, 10.056, 12.978]]}, "structure_after_r2SCAN": {"cell_angstrom": [10.5, 10.5, 30.0], "elements": "Si Si O O O O Si Si O Si Si Si O O Si O O O O O Si Si Si O Si Si O O Si Si O Si O O O O O Si Si O O O O O O O O O O O Si O Si O O O Si O O O Si O O O O O O O O Si Si O O O O O O O O Hf Hf O Hf Hf O O Hf O O Hf Hf O O O Hf O O O O O O O Hf O O Hf Hf Hf Hf O O Hf Hf O O O Hf Hf O O O O O O Hf O O Hf Hf O O O O Hf O O Hf O O O Hf O Hf O Pa O O Eu Pa O O O O O Pa O Pa Pa O O Eu O O O O O O O Pa O", "tags": "01010001011101111101010101100000111011110001101110110101101000011001101012222211222222211221121212121111111222211221222111212212121221111122111111111111111111111111111111", "positions_angstrom": [[0.085, 1.847, 6.447], [1.074, 8.172, 9.479], [5.733, 1.923, 9.11], [9.084, 1.954, 12.188], [9.48, 2.924, 5.816], [9.494, 8.159, 6.387], [8.336, 3.964, 6.443], [1.066, 9.353, 12.29], [6.788, 7.422, 6.158], [2.909, 2.841, 11.497], [6.927, 2.049, 10.226], [3.716, -0.013, 12.714], [6.843, 3.628, 5.868], [3.87, 6.832, 12.005], [4.775, 8.032, 11.372], [3.502, 1.492, 12.188], [0.25, 4.071, 18.836], [5.254, 7.274, 15.232], [8.656, 5.58, 6.339], [1.822, 8.772, 16.053], [0.212, 9.227, 6.738], [0.198, 1.872, 12.423], [4.4, 2.756, 8.715], [9.119, 4.607, 12.511], [8.275, 7.118, 6.819], [8.769, 7.227, 9.898], [1.523, 9.032, 10.762], [4.267, 8.167, 5.376], [3.259, 9.254, 6.126], [3.869, 7.798, 8.494], [1.657, 8.867, 6.015], [5.261, 3.991, 6.129], [7.597, 1.682, 14.338], [8.18, 5.908, 10.573], [3.262, 5.86, 14.367], [4.216, 2.88, 5.504], [6.173, 8.049, 12.171], [7.799, 1.138, 12.829], [4.421, 5.895, 15.505], [3.546, 3.124, 10.03], [1.594, 2.156, 5.898], [10.28, 0.24, 6.251], [2.362, 7.375, 8.922], [4.854, 7.828, 9.776], [0.329, 0.275, 12.304], [8.092, 7.309, 8.439], [8.319, 1.575, 9.501], [1.296, 2.588, 11.43], [7.159, 3.587, 10.751], [3.715, 9.208, 7.697], [8.536, 4.405, 11.016], [8.411, 8.428, 10.932], [5.203, 6.975, 6.055], [5.363, 4.599, 15.506], [8.313, 3.641, 8.024], [4.664, 10.456, 14.027], [7.711, 8.514, 12.406], [0.012, 2.103, 8.049], [10.386, 7.118, 9.8], [4.516, 6.73, 7.495], [3.172, 1.799, 6.175], [5.078, 5.465, 5.43], [3.427, 1.845, 7.786], [3.407, 4.129, 12.362], [9.732, 3.751, 10.107], [3.462, 0.288, 5.619], [4.916, 3.97, 7.742], [4.249, 9.555, 11.522], [6.665, 1.253, 11.629], [9.313, 2.744, 8.917], [3.028, 5.656, 12.754], [0.502, 9.185, 8.357], [8.203, 0.704, 18.788], [4.349, 4.178, 22.676], [1.873, 2.422, 24.433], [4.682, 5.928, 24.487], [9.932, 2.42, 24.488], [1.873, 5.925, 24.434], [5.415, 0.615, 18.858], [5.037, 9.202, 15.458], [3.239, 9.424, 22.96], [7.122, 9.426, 24.432], [5.827, 7.674, 24.062], [0.575, 4.17, 24.063], [4.349, 0.676, 22.676], [1.822, 7.675, 22.475], [0.574, 7.671, 24.062], [5.669, 5.929, 20.532], [8.284, 5.363, 15.112], [0.578, 0.671, 24.063], [8.49, 9.423, 22.96], [9.22, 9.218, 17.066], [0.422, 2.359, 20.59], [9.602, 0.672, 22.675], [0.501, 3.002, 15.72], [7.072, 7.671, 22.475], [5.677, 2.471, 20.443], [1.873, 9.423, 24.433], [0.281, 7.737, 18.786], [7.123, 5.926, 24.435], [9.734, 6.016, 17.176], [2.983, 9.424, 20.802], [6.745, 4.192, 20.393], [8.223, 2.39, 20.808], [8.159, 7.778, 19.001], [1.594, 7.709, 20.388], [1.634, 4.113, 20.366], [3.238, 5.927, 22.961], [5.824, 0.674, 24.063], [4.681, 9.424, 24.487], [7.12, 2.423, 24.432], [4.236, 9.392, 19.112], [9.458, 9.424, 19.089], [9.932, 5.921, 24.485], [1.822, 4.174, 22.477], [2.975, 4.17, 18.842], [8.488, 2.421, 22.961], [8.489, 5.922, 22.96], [4.679, 2.427, 24.488], [8.21, 9.522, 20.814], [2.979, 2.396, 20.735], [5.37, 7.726, 18.817], [9.599, 4.17, 22.676], [8.14, 5.876, 20.874], [3.239, 2.426, 22.96], [7.072, 0.673, 22.476], [2.143, 2.204, 16.593], [5.824, 4.175, 24.064], [9.491, 2.412, 19.103], [7.069, 4.175, 22.477], [7.117, 6.111, 17.23], [1.822, 0.676, 22.476], [9.6, 7.673, 22.673], [6.723, 7.721, 20.396], [6.893, 9.385, 15.889], [3.013, 5.932, 20.761], [6.859, 0.675, 20.364], [8.094, 4.03, 18.879], [4.35, 7.676, 22.674], [9.932, 9.421, 24.487], [1.558, 0.675, 20.394], [2.843, 0.602, 18.803], [4.205, 6.007, 19.022], [5.685, 9.453, 20.623], [1.687, 0.103, 16.738], [0.522, 5.911, 20.622], [8.199, 7.507, 13.602], [8.235, 0.701, 16.249], [4.332, 2.445, 18.682], [0.252, 0.651, 18.646], [2.858, 7.694, 18.827], [2.374, 9.697, 13.226], [9.263, 2.808, 16.873], [0.197, 8.126, 12.805], [9.423, 5.903, 19.119], [0.742, 4.928, 15.292], [10.154, 6.138, 13.518], [8.216, 7.457, 16.011], [6.319, 2.342, 17.026], [10.193, 7.411, 15.248], [1.371, 6.717, 16.672], [1.453, 5.79, 12.478], [0.534, 2.539, 13.856], [10.545, 0.839, 15.78], [3.647, 6.022, 16.942], [5.467, 4.299, 18.642], [4.04, 9.764, 17.029], [0.444, 9.46, 20.575], [7.209, 4.087, 16.444], [7.953, 10.01, 12.982]]}, "run_times": ["melt and quench of 2 cells with the learned potential PET-MAD, 64 runs (170 atoms): 2,748 to 5,863 s each on 4 vCPUs (AMD EPYC, Intel Xeon).", "r²SCAN relaxation in VASP, 128 runs (170 atoms): 1,240 to 6,112 s each on 16 vCPUs (AMD EPYC, Intel Xeon).", "HSE06 single point in VASP, 4 runs (170 atoms): 1,778 to 3,280 s each on 16 vCPUs (AMD EPYC)."]}